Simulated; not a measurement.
{"formula": "ScFePd4Ga2", "space_group": "P4/mmm", "property": "Bader charges", "method": {"name": "r²SCAN, with Bader's analysis of the density", "program": "our DFT code", "known_error": "In our tests on over 100 crystals, our DFT code's and VASP's mean charges of an element differed by 0.01 e in the median, and by about 0.3 e at most, in perchlorates, where our DFT code's match a calculation with all the electrons."}, "notes": ["Sites are numbered by element in the order of the structure's list, and are given only where an element's atoms differ by 0.05 e or more.", "A Bader charge is not an oxidation state: in a salt it's usually smaller, and in an alloy it also counts how the atoms share the space.", "Our own script averages the atoms' charges, and gives any maximum of the density on a bond between two like atoms of a non-metal or metalloid to those atoms.", "Electrons between the atoms, as in an electride, count as an atom's unless the density has a maximum there.", "The remaining notes are on the crystal's structure and ground state.", "r²SCAN puts the magnetic metals Cr, Fe and Co too low in energy beside many of their compounds, so one that has been made can seem unstable, most of all where that element is among its competing phases.", "r²SCAN can give a metal moments that are too large, or that the real one lacks, and can choose the wrong order."], "values": {"mean_charges_e": {"Sc": 1.64, "Fe": 0.71, "Pd": -0.76, "Ga": 0.34}, "charges_of_unlike_sites_e": {"Ga1": 0.46, "Ga2": 0.22}, "mean_basin_volumes_Å3": {"Sc": 9.8, "Fe": 11.0, "Pd": 18.1, "Ga": 13.4}}, "structure": {"cell": {"a": 4.35, "c": 6.342}, "sites": [["Sc", "1a", 0, 0, 0], ["Fe", "1d", 0.5, 0.5, 0.5], ["Pd", "4i", 0, 0.5, 0.2632], ["Ga", "1b", 0, 0, 0.5], ["Ga", "1c", 0.5, 0.5, 0]], "relaxed_in": "r²SCAN", "starting_structure": "a calculated one from the Open Quantum Materials Database"}, "ground_state": {"method": "r²SCAN", "program": "our DFT code", "energy_above_hull_meV_per_atom": 74, "magnetic_order": "antiferromagnetic"}, "run_times": {"this_property": ["Our DFT code, r²SCAN single point with Bader charges (16 atoms, 384 k-points, spin-polarised): 35 s on 16 vCPUs (Intel Xeon)."]}}